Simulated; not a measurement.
{"formula": "Al5O3N3", "space_group": "Pmm2", "property": "refractive index and optical absorption", "method": {"name": "r²SCAN by independent particles, moved to HSE06's gap, without excitons, local fields, phonons or spin–orbit coupling", "program": "dft", "known_error": "In our tests on 54 crystals with direct gaps over 1.2 eV, it missed the refractive index measured below the gap by 3% on average, while Abbe numbers were about a quarter too high, and absorption near the edge was often only half the measured."}, "notes": ["The remaining notes are on the crystal's structure and ground state.", "The gap in r²SCAN is typically 20 to 30% too narrow, by our tests."], "structure": {"cell": {"a": 3.059, "b": 9.286, "c": 4.369}, "sites": [["Al", "1a", 0, 0, 0], ["Al", "2g", 0, 0.3354, 0.0098], ["Al", "2h", 0.5, 0.1653, 0.5042], ["O", "1b", 0, 0.5, 0.8452], ["O", "2h", 0.5, 0.3075, 0.2291], ["N", "1c", 0.5, 0, 0.2529], ["N", "2g", 0, 0.1696, 0.7497]], "relaxed_in": "r²SCAN", "starting_structure": "a calculated one from the Alexandria database"}, "values": {"refractive_index_at_long_wavelengths": 1.79, "electronic_permittivity": 3.21, "refractive_index_at_589_nm": 1.82, "refractive_index_at_589_nm_by_polarisation": {"along a": 1.82, "along b": 1.81, "along c": 1.82}, "birefringence_at_long_wavelengths": 0.014, "birefringence_at_589_nm": 0.015, "abbe_number": 49, "onset_of_direct_absorption_at_1_per_μm_eV": 5.74, "onset_above_band_gap_eV": 0.7, "onset_of_direct_absorption_at_10_per_μm_eV": 6.53, "direct_absorption_at_589_nm_per_μm": 0, "efficiency_of_an_ideal_solar_cell_0.5_μm_thick_by_direct_absorption_percent": 0.0}, "ground_state": {"method": "r²SCAN", "program": "dft", "energy_above_hull_meV_per_atom": 117, "magnetic_order": "none"}, "notes_on_the_results": {"notes": ["Every transition is moved up by 0.97 eV, which makes the least direct gap 5.18 eV, as in HSE06. The band gap in HSE06 is 5.04 eV, and without phonons nothing is absorbed between the two.", "The transition across r²SCAN's least direct gap, at Γ, is weak: its Kane energy 2|p|²/m is 0.30 eV, as a mean over polarisations (0.90 along a, 0.00 along b and 0.00 along c). The first transition at that point whose mean Kane energy is 1 eV or more lies 0.52 eV higher.", "Direct absorption that is under 1 per μm, but can still matter in a thick piece, begins at the least direct gap of 5.18 eV.", "Some polarisation reaches 1 per μm at 5.60 eV, and at 6.18 eV all of them do, a spread of 0.58 eV. By axis, it is first reached at 5.60 eV along a, 6.18 eV along b and 6.04 eV along c.", "Up to 12 eV, the mean ε₂, smoothed, has a peak of 4.2 at 10.0 eV.", "The onsets share the error of HSE06's gap. In our tests on crystals other than halides to which it gave 4 to 6 eV, HSE06 missed 14 measured band gaps by 0.4 eV on average, nearly always too narrow, and 28 edges of absorption by as much, either way."]}, "run_times": {"this_property": ["HSE06 single point with band energies (11 atoms, 36 k-points, bands at 3 k-points): 6 s on 16 vCPUs (Intel Xeon).", "r²SCAN single point with independent-particle optics, 2 runs (11 atoms, 140 k-points): 7 s (1 k-point for the optics, 19 empty bands) and 84 s (30 empty bands) on 4 vCPUs.", "Together these used 7.7 vCPU-minutes."]}}